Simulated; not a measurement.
{"formula": "Y3CuGeS7", "space_group": "P6_3", "property": "point defect", "of": {"defect": "Mn on Cu's site"}, "method": {"name": "DD-RSH-CAM supercell at one k-point, with the atoms held where r²SCAN left them after a search in PBEsol, and corrected for its size", "program": "VASP 6.6.1, with our DFT code for the band gap and the permittivities, and pydefect 0.10.1 for the correction", "known_error": "Only four levels of V to Ni in semiconductors were checked, which were 0.5 eV from measured ones on average and up to 1.2."}, "notes": ["Charges from +4 to −4 were calculated, in a supercell of 48 atoms whose images lie 9.8 Å apart. There, at one mean-value k-point, away from Γ, VASP relaxed 50 defect structures with PBEsol, and then, with r²SCAN, the best at each charge that the defect held. A relaxation stops, often at its first step in the second functional, once it is predicted to gain under 4 meV more in the first or 8 meV in the second, and that gain is counted. One that runs out of steps may have up to 50 meV left. The size correction (after Kumagai and Oba) uses a static permittivity of 14.6 to 16.4 by axis.", "Only the nearest neighbours are listed, so longer bonds may be left out.", "The remaining notes are on the crystal's structure and ground state.", "r²SCAN puts Cu's and Ag's filled d levels too high, so such a compound's gap is typically 0.6 to 1.1 eV too narrow, and can close."], "caution": "Some of these results are doubtful; see the notes after them.", "structure": {"cell": {"a": 9.844, "c": 5.855}, "sites": [["Y", "6c", 0.1359, 0.3582, 0], ["Cu", "2a", 0, 0, 0.0673], ["Ge", "2b", "1/3", "2/3", 0.4185], ["S", "2b", "1/3", "2/3", 0.7929], ["S", "6c", 0.0987, 0.577, 0.2593], ["S", "6c", 0.1013, 0.2581, 0.5462]], "relaxed_in": "r²SCAN", "starting_structure": "a calculated one from the Materials Project"}, "values": {"host_band_gap_eV": 3.27, "stable_charges": null, "transition_levels": [{"charges": "+2/+1", "above_valence_band_eV": null, "below_conduction_band_eV": null}, {"charges": "+1/-3", "above_valence_band_eV": null, "below_conduction_band_eV": null}]}, "ground_state": {"method": "r²SCAN", "program": "our DFT code", "energy_above_hull_meV_per_atom": 0, "magnetic_order": "none"}, "notes_on_the_results": {"notes": ["VASP then ran DD-RSH-CAM on nine of the defect's structures and on the perfect cell, with the atoms held. Those are the states that were stable in r²SCAN or might become so, with any other spin that lay lowest in PBEsol but that neither of the two could hold, and the hybrid hasn't tested any other charge. The valence-band top is the perfect cell's highest level, moved by r²SCAN's step from its k-point to the true top, and the gap of 3.3 eV is DD-RSH-CAM's by our DFT code. DD-RSH-CAM's share of exact exchange falls from 100% at short range to 14% at long range, which is the inverse of the crystal's electronic permittivity, and is half way between at 0.4 Å. In our tests DD-RSH-CAM gives Cu₂O its measured gap, but makes those of CuCl, CuBr and CuI 0.5 to 0.8 eV too wide.", "As the Fermi level rises through the gap, the defect's charge seems to go from +2 to +1, then −3. (+2/+1) isn't settled, and came out 0.01 eV above the valence-band top and 3.26 eV below the conduction-band bottom. (+1/−3) isn't settled: at a charge of 0, a further electron may well be held like the one before it, but this method can't show by how much. Whatever that state's energy, the charges +1 and −1 cross 2.82 eV above the valence-band top and 0.45 eV below the conduction-band bottom, so the donor level is at least that deep. The charge of +1 may not be stable at all, since the state at a charge of −2 may lie lower. The charge of −3 may not be stable at all, since the state at a charge of 0 may lie lower.", "Counting from the valence-band top, the study from r²SCAN's energies, in HSE06's gap of 2.9 eV, has (+3/+2) at 0.17 eV; (+2/+1) at 0.36 eV; (+1/−3) at 2.42 eV. That puts (+3/+2) 2.69 eV, (+2/+1) 2.50 eV and (+1/−3) 0.44 eV below HSE06's conduction-band bottom.", "At a charge of +2, with four unpaired electrons and 89% of the atoms' spin on one Mn, it has 5 S at 2.34 to 2.59 Å and 1 Cu at 2.53 Å, where Cu had 3 S at 2.22 Å, and lies 1.1 Å off the site. At a charge of +1, with five unpaired electrons and 97% of the atoms' spin on one Mn, it has 3 S at 2.36 Å and 1 Cu at 2.56 Å, where Cu had 3 S at 2.22 Å, and lies 0.8 Å off the site. At a charge of −3, with five unpaired electrons and 97% of the atoms' spin on one Mn, it has 3 S at 2.33 to 2.36 Å and 1 Cu at 2.57 Å, where Cu had 3 S at 2.22 Å, and lies 0.7 Å off the site, and one S atom has moved 0.8 Å towards the defect's site.", "In DD-RSH-CAM some of the charge is in a band at a charge of 0 and −2, so those are left out.", "At a charge of +4, DD-RSH-CAM leaves a force of 1.3 eV/Å, net of any in the perfect cell, on an atom of a localised state that misses being stable by 0.19 eV, so that state might gain up to some tenths of an eV by relaxing.", "Where Mn has a partly filled d or f shell, its levels are less sure, since its structures and spins come from semilocal functionals, and a hybrid too can misplace such a shell. That near the valence-band top, and at so high a charge, (+2/+1) may not lie in the gap at all, given the error of the correction for the cell's size.", "These further numbers aren't settled. States at a charge of 0 and −2 aren't counted, since some of the charge is in a band. If they are counted, then by DD-RSH-CAM's own states, at +4, +3, +2, +1, 0, −1, −2, −3 and −4, the metastable (−2/−3) lies 1.48 eV above the valence-band top, (+1/−3) lies 0.53 eV below the conduction-band bottom and the metastable (+1/0) lies 0.07 eV below the conduction-band bottom. The energy of so spread an electron depends on the cell. At its one k-point, the perfect crystal's lowest empty level lies 0.13 eV above the conduction-band bottom, and the electron gains up to 0.26 eV by exchange with itself."]}, "run_times": {"this_property": ["Our DFT code, r²SCAN DFPT permittivity and Born charges with their ground state (24 atoms, 45 k-points, further k-points of its own for the field's response): 34 s on 16 vCPUs (AMD EPYC).", "Our DFT code, RPA@r²SCAN dielectric matrix at one q-point with its ground state (24 atoms, 2 k-points, 2,050 empty bands, 150 eV screening cutoff): 96 s on 16 vCPUs (AMD EPYC).", "Our DFT code, DD-RSH-CAM single point (24 atoms, 36 k-points): 6.7 min on 16 vCPUs (Intel Xeon).", "Our DFT code, DD-RSH-CAM's screened stand-in single point with band energies (24 atoms, 36 k-points, bands at 3 k-points): 5.8 min on 16 vCPUs (AMD EPYC).", "Our DFT code, r²SCAN single point (24 atoms, 36 k-points): 18 s on 4 vCPUs (AMD EPYC).", "Our DFT code, HSE06 single point with band energies (24 atoms, 36 k-points, bands at 3 k-points): 3.8 min on 16 vCPUs (AMD EPYC).", "Our DFT code, r²SCAN single point with band energies (24 atoms, 45 k-points, bands at 4 k-points): 28 s on 4 vCPUs (AMD EPYC).", "Our DFT code, r²SCAN DFPT Γ-point phonons, permittivity and Born charges with their ground state (24 atoms, 45 k-points, further k-points of its own for the field's response): 2.0 min on 16 vCPUs (AMD EPYC).", "pydefect, finite-size charge corrections, 61 runs: 2 to 4 s each on 4 vCPUs, summing to 2.3 min.", "Its runs, timed or not, include those on the perfect crystal, and the semilocal search for the defect's structures."]}}